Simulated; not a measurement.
{"formula": "RbAg2SbS4", "space_group": "I-42m", "property": "spin–orbit splittings at the band edges", "method": {"name": "r²SCAN with spin–orbit coupling", "program": "dft", "known_error": "In our tests on 11 semiconductors with no atom heavier than tellurium, r²SCAN's split-off energies were typically 5% under the measured ones (in Carrier and Wei, arXiv:cond-mat/0403409), while its gaps are usually too narrow, and its spin splittings have had only one test against measurement (Sakano et al., arXiv:1205.3005)."}, "notes": ["The bands, and so the gap, were made self-consistent with spin–orbit coupling, with no atom moved.", "Coordinates of k are in the reciprocal axes of the conventional cell.", "The remaining notes are on the crystal's structure and ground state.", "r²SCAN+rVV10 puts Cu's and Ag's filled d levels too high, so such a compound's gap is typically 0.6 to 1.1 eV too narrow, and can close."], "caution": "The crystal's structure or ground state is in some doubt; see the notes after the results.", "structure": {"cell": {"a": 6.889, "c": 8.542}, "sites": [["Rb", "2a", 0, 0, 0], ["Ag", "4d", 0, 0.5, 0.25], ["Sb", "2b", 0, 0, 0.5], ["S", "8i", 0.1971, 0.1971, 0.3414]], "relaxed_in": "r²SCAN+rVV10", "starting_structure": "a calculated one from the Alexandria database"}, "values": {"r²SCAN_gap_without_the_coupling_eV": 0.7, "r²SCAN_gap_with_the_coupling_eV": 0.7, "valence_top_at": "zone-boundary point k = (0, 0, 1)", "conduction_bottom_at": "Γ", "valence_spin_splitting_meV": 0, "valence_spin_splitting_coefficient_α_eV_Å": "under 0.05", "conduction_spin_splitting_meV": 0, "conduction_spin_splitting_coefficient_α_eV_Å": "under 0.05"}, "ground_state": {"method": "r²SCAN+rVV10", "program": "dft", "energy_above_hull_meV_per_atom": 12, "magnetic_order": "none"}, "notes_on_the_results": {"notes": ["Without the coupling, neither edge is a threefold level that lies clear of the other bands, so no split-off energy is given.", "Spins at the valence edge: the band's two branches lie within 1 meV of each other. Near the zone-boundary point k = (0, 0, 1) they have no splitting that is linear in k, or one with a coefficient under 0.05 eV Å. The fit gives about 0.025, which is too small to be resolved here.", "Spins at the conduction edge: the band's two branches lie within 1 meV of each other. Near Γ they have no splitting that is linear in k, or one with a coefficient under 0.05 eV Å. The fit gives about 0.023, which is too small to be resolved here.", "The remaining notes are on the crystal's structure and ground state.", "Another structure of this formula, a measured one (COD 1509707) in space group P3_221, lies 5 meV per atom below the crystal."]}, "run_times": {"this_property": ["r²SCAN single point, 2 runs (8 atoms): 9 s (75 k-points) and 15 s (192 k-points) on 4 vCPUs (Intel Xeon).", "r²SCAN single point with band energies, 2 runs (8 atoms, 5×5×5 k-mesh): 12 s (bands at 6 k-points) and 24 s (bands at 66 k-points) on 4 vCPUs (Intel Xeon).", "r²SCAN+SOC single point with band energies (8 atoms, 72 k-points, with a search for the band edges over many further k-points): 36 s on 16 vCPUs (Intel Xeon).", "Together these used 14 vCPU-minutes."]}}